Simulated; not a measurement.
{"formula": "C22H34Co2N2O20", "space_group": "P-1", "property": "magnetic ground state among collinear orders", "method": {"name": "r²SCAN+rVV10", "program": "dft", "known_error": "On insulators without a U in our tests, it told rightly whether a magnet has a net moment or is an antiferromagnet in 124 of 135, missed measured ordered moments by 0.4 μB on average, and gave an order to 9 of 22 that really have none. Its competing phases and elements may have used any of our builds. Put on one zero, their energies agreed within 0.13 meV per atom in nine of ten, but about one magnetic run in fifty ended in another state."}, "notes": ["The formula unit of a net moment is CoC₁₁O₁₀NH₁₇.", "The moments are spins alone, and a site's is that within a sphere whose radius is about 0.4 of its atom's shortest bond.", "A label such as Co1 counts that element's sites, in the structure's order.", "Without a U, the gap in r²SCAN+rVV10 of a compound with moments on an open d shell can be several times too narrow."], "caution": "Some of these results are doubtful; see the notes after them.", "structure": {"cell": {"a": 6.998, "b": 10.378, "c": 10.466, "alpha": 111.11, "beta": 102.1, "gamma": 89.98}, "sites": [["N", "2i", 0.0184, 0.1439, 0.5186], ["H", "2i", 0.0413, 0.7739, 0.506], ["H", "2i", 0.0893, 0.9916, 0.6898], ["H", "2i", 0.0864, 0.3338, 0.8249], ["H", "2i", 0.1343, 0.8269, 0.3207], ["H", "2i", 0.1559, 0.1791, 0.5886], ["H", "2i", 0.1573, 0.0761, 0.349], ["H", "2i", 0.1616, 0.2959, 0.3073], ["H", "2i", 0.2636, 0.9329, 0.493], ["H", "2i", 0.2649, 0.8332, 0.9059], ["H", "2i", 0.2675, 0.681, 0.6481], ["H", "2i", 0.2917, 0.334, 0.4647], ["H", "2i", 0.3188, 0.977, 0.899], ["H", "2i", 0.3245, 0.6509, 0.4972], ["H", "2i", 0.3291, 0.4446, 0.2653], ["H", "2i", 0.4107, 0.7252, 0.0619], ["H", "2i", 0.4278, 0.9748, 0.1335], ["H", "2i", 0.4378, 0.0901, 0.7691], ["Co", "1a", 0, 0, 0], ["Co", "1g", 0, 0.5, 0.5], ["C", "2i", 0.0493, 0.0341, 0.388], ["C", "2i", 0.1215, 0.9086, 0.4184], ["C", "2i", 0.1197, 0.2358, 0.0307], ["C", "2i", 0.1671, 0.4073, 0.9241], ["C", "2i", 0.1978, 0.3737, 0.0435], ["C", "2i", 0.2081, 0.5656, 0.7992], ["C", "2i", 0.2402, 0.5345, 0.9305], ["C", "2i", 0.3017, 0.4694, 0.1715], ["C", "2i", 0.347, 0.6285, 0.058], ["C", "2i", 0.3774, 0.5969, 0.1791], ["C", "2i", 0.4938, 0.3081, 0.6855], ["O", "2i", 0.0245, 0.1521, 0.913], ["O", "2i", 0.1078, 0.4756, 0.6884], ["O", "2i", 0.148, 0.1988, 0.1363], ["O", "2i", 0.163, 0.3419, 0.4078], ["O", "2i", 0.2155, 0.66, 0.5458], ["O", "2i", 0.2598, 0.9348, 0.9551], ["O", "2i", 0.2844, 0.679, 0.8056], ["O", "2i", 0.3889, 0.2104, 0.688], ["O", "2i", 0.4495, 0.0089, 0.7965], ["O", "2i", 0.4924, 0.3337, 0.5761]], "relaxed_in": "r²SCAN+rVV10", "starting_structure": "a measured one from the Crystallography Open Database"}, "values": {"magnetic_order": "ferromagnetic", "kind_of_order_is_decided_in_this_method": false, "net_moment_μB_per_formula_unit": 3.0, "magnetisation_T": 0.1, "site_moments_μB": {"Co1": 2.57, "Co2": 2.61, "O1": 0.04, "O2": 0.03, "O3": 0.04}, "list_of_orders": [{"order": "spins opposed in all of the Co1–Co2 pairs at 5.90 Å, all of the Co1–Co1 pairs at 7.00 Å and none of the Co1–Co2 pairs at 8.59 Å", "energy_meV_per_magnetic_atom": -0.1}, {"order": "spins opposed in all of the Co1–Co2 pairs at 5.90 Å, none of the Co1–Co1 pairs at 7.00 Å and none of the Co1–Co2 pairs at 8.59 Å", "energy_meV_per_magnetic_atom": -0.1}, {"order": "spins opposed in all of the Co1–Co2 pairs at 5.90 Å, all of the Co1–Co1 pairs at 7.00 Å and all of the Co1–Co2 pairs at 8.59 Å", "energy_meV_per_magnetic_atom": -0.1}, {"order": "parallel spins", "energy_meV_per_magnetic_atom": 0}]}, "ground_state": {"method": "r²SCAN+rVV10", "program": "dft", "energy_above_hull_meV_per_atom": 109}, "notes_on_the_results": {"notes": ["By their coarse meshes of k-points, the list's energies can be several meV off.", "The lowest orders that were compared lie within 1 meV per magnetic atom of each other, so in this method the crystal would order only below about 10 K, if at all, unless other pairs of spins couple more strongly.", "The magnetic order is undecided, since the lowest states are too close to rank with confidence. One of them has opposed spins and no net moment, and the values are for another.", "No state is clearly lower than this one, of those found from 11 collinear starts. The list's distances and energies, per Co, are from rougher runs with fewer k-points, on the structure relaxed from parallel spins. With the full k-points, and relaxed only where that promised a gain, the best other state lies 0.1 meV per Co lower. That is so slight that parallel spins are shown by convention. The list leaves out further states, from 0.0 up."]}}